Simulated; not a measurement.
{"formula": "Cs2U2S5", "space_group": "Cmce", "property": "Bader charges", "method": {"name": "r²SCAN+rVV10, with Bader's analysis of the density", "program": "our DFT code", "known_error": "In our tests on over 100 crystals, our DFT code's and VASP's mean charges of an element differed by 0.01 e in the median, and by about 0.3 e at most, in perchlorates, where our DFT code's match a calculation with all the electrons."}, "notes": ["A Bader charge is not an oxidation state: in a salt it's usually smaller, and in an alloy it also counts how the atoms share the space.", "Our own script averages the atoms' charges, and gives any maximum of the density on a bond between two like atoms of a non-metal or metalloid to those atoms.", "The values leave out spin–orbit coupling.", "The remaining notes are on the crystal's structure and ground state.", "A partly filled 5f shell has several states in r²SCAN, and a calculation can end in one that is up to 0.1 eV per atom above the lowest, with another gap and another ranking of the magnetic orders.", "The ground state's moments on uranium are the spins alone, without the orbital moments that spin–orbit coupling brings. The real moments on uranium, and their order, may be quite different, or they may vanish.", "r²SCAN puts the filled 5f levels of uranium too high and the empty ones too low, so the real gap may be much wider than r²SCAN's.", "With spin–orbit coupling a gap in r²SCAN+rVV10 is usually too narrow, so it needn't be nearer the real one than the gap without.", "r²SCAN+rVV10 can choose the wrong magnetic order, or give one to a crystal that really has none."], "caution": "The crystal's structure or ground state is in some doubt; see the notes after the results.", "values": {"mean_charges_e": {"Cs": 0.79, "U": 2.1, "S": -1.15}, "mean_basin_volumes_Å3": {"Cs": 35.9, "U": 19.0, "S": 27.4}}, "structure": {"cell": {"a": 16.678, "b": 7.695, "c": 7.7}, "sites": [["Cs", "8d", 0.209, 0, 0], ["U", "8f", 0, 0.1641, 0.3361], ["S", "4a", 0, 0, 0], ["S", "16g", 0.1021, 0.1434, 0.6433]], "relaxed_in": "r²SCAN+rVV10", "starting_structure": "a calculated one from the Alexandria database"}, "ground_state": {"method": "r²SCAN+rVV10", "program": "our DFT code", "energy_above_hull_meV_per_atom": 0, "magnetic_order": "antiferromagnetic"}, "notes_on_the_results": {"notes": ["The remaining notes are on the crystal's structure and ground state.", "The ground state's band edges weren't searched for again with spin–orbit coupling, so its gap with that may be too wide."]}, "run_times": {"this_property": ["Our DFT code, r²SCAN+rVV10 single point with Bader charges (36 atoms, 128 k-points, spin-polarised): 13 min on 16 vCPUs (Intel Xeon)."]}}